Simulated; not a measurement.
{"subject": "A step of wet etching: the Ge–Si bond of GeH₂(SiH₃)–SiH₃, attacked in water by HF₂⁻ with NH₄⁺, with 3 further water molecules", "context": "The cluster is a free molecule that stands for one site of SiGe, with no lattice to hold it. The etchant is met in buffered HF. Clusters and etchants are crossed systematically, so this needn't be a workable etch, and one step's rate isn't a film's etch rate.", "cluster_smiles": "[SiH3][GeH2:1][SiH3:2]", "etchant_smiles": "[F-:3].F.[NH4+]", "numbered_atoms": "1 is the centre, 2 leaves it, and 3 or an atom like it attacks. Protons on N, O, S and halogens are free to move, so the names are of the starting forms.", "total_charge": 0, "method": {"search": "A learned potential (OrbMol-v2), with a correction for the solvent that we fitted to DFT, searched at random for the complexes, intermediates and saddles, with protons passing directly or by way of the other molecules. It kept only paths on which the named etchant breaks the named bond, though a water may bind the centre too, and which leave the cluster's other bonds whole. So an attack by another of the molecules, on another bond or on a capping group may be faster. Most of that search ran on a quicker network that we taught to copy the potential, which then refined the lowest. All structures are closed shells, so no path by way of radicals, or of the solid's own electrons and holes, was searched.", "structures_and_vibrations": "B3LYP-D4 in PySCF, in a C-PCM continuum of water with SMD's radii (but at least 2 Å for metals), then converged the lowest candidates, followed each saddle downhill to both its ends by relaxations in short steps, and gave the vibrations, by differences of its forces. Its basis is def2-SVP on H to F, and def2-TZVP on heavier atoms without the main groups' f functions, with diffuse functions on N, chalcogens and halogens. Every structure, vibration and energy here is from DFT or beyond. ", "energies": "Final energies are single points by PySCF, in the def2-TZVPD basis with density fitting, in SMD's continuum of water at 25 °C, with SMD18's radii for Br and I and at least 2 Å for each metal. Elements past Kr have def2's scalar-relativistic core potentials, and there is no other relativity, no spin–orbit coupling and no counterpoise correction. The second continuum is C-PCM, with 1.2 times the van der Waals radii (1.32 Å for H, and at least 2.4 Å for metals) and no surface tensions. The values in a vacuum are on the same structures. There most ions with two or more negative charges don't bind their last electrons, which only the basis holds in. CCSD(T) is a composite estimate of its basis limit in a vacuum, with ωB97M-V's solvation energy added: Hartree–Fock in quadruple zeta, MP2's correlation extrapolated from triple and quadruple zeta (both by PySCF), and Psi4's DLPNO-CCSD(T) less its local MP2 in triple zeta, with its normal cut-offs, but for a tight one on pairs and looser ones on triples. The bases are jun-cc-pV(n+d)Z for H, B to F and Al to Cl, cc-pwCVnZ for the d block, and aug-cc-pwCVnZ less its highest diffuse shell for the heavier p block, with core potentials from Cu on. The d block's outer cores and the heavier p block's d shells are correlated, and other cores are frozen. On 14 small reactions of ours, the local approximation was 0.014 eV (0.6% of their mean size) from canonical CCSD(T) on average, and at most 0.04 eV (3%), and bound every complex a little too weakly.", "charges_and_bond_orders": "Charges, Wiberg's bond orders (both in intrinsic atomic orbitals) and frontier levels are ωB97M-V's in SMD. Atoms are numbered by their lines in that point's own structure, and angles are in degrees.", "free_energies": "A free energy adds to each method's energy the zero-point and thermal terms of a rigid rotor and harmonic oscillator, with Grimme's free-rotor entropy for soft modes, at 1 mol/L. Each state is the lowest arrangement that was found for it, with no symmetry number or entropy of conformers, so values are for one bond. Changes of conformer and of hydrogen bonds, the moves of protons away from an intermediate's centre or within the reactants' and products' complexes, and a metal's uptake of water are all taken to be fast.", "barriers_and_rates": "The barrier is the largest rise in free energy along the path, from the separate reactants, their complex, or any intermediate that is reached before that rise's top. B3LYP-D4, with estimated thermal terms, judges which minima off the path are so reached. But where such a minimum seemed deep enough to raise the barrier, and its way in lay within about 30 kJ/mol of that top, ωB97M-V at 25 °C settles it for all methods. Every method's barrier is along the path that is lowest by ωB97M-V, which needn't be its own lowest. Rates are Eyring's, with no tunnelling or recrossing. The continuum is that of pure water at 25 °C at every temperature, which is a rough stand-in for a hot or concentrated bath, and its own entropy is counted in the energy. Bringing molecules together costs a gas's entropy here, so a barrier from the separate reactants probably grows too fast with temperature, by roughly 15 kJ/mol in 100 K, and these rates give no reliable activation energy."}, "known_errors": "These calculations missed their check against measurements, in every method. On 31 measured rates of molecules in water, ωB97M-V's barriers are 13 kJ/mol (17%) off on average, which is over a hundredfold in rate. It orders 49 of 53 clearly different pairs of molecules' rates rightly, but its differences are about as far off as the measured ones are large. Against 19 etch rates of Si, Ge and their compounds, each taken as one site's barrier, it's 27 kJ/mol (30%) off, and orders only 16 of 21 clear pairs rightly, so it doesn't predict selectivities. Its 22 activation energies are 30 kJ/mol (51%) too low on average. No molecule tested an oxidation, fluoride's attack on Si, or any bond of Si or Ge but Si–O, and nothing tested HfO₂, ZrO₂, a low-k film or any III–V compound but AlN. For bonds of Ge, ωB97M-V rightly makes SiGe slower than Si in TMAH, but with a barrier 40 kJ/mol (46%) too high. That of Ge in H₂O₂ is 57 (83%) too high, which wrongly makes it slower than Si there, though it really etches far faster. In our own tests, three new searches in place of the one, with an earlier and less thorough way of following them up, moved 102 barriers by 4 kJ/mol (6%) on average, 13 of them by over 10, and by at most 26. Converging and vibrating the structures again in a triple-zeta basis on every atom moved 21 smaller cases' barriers by 1.2 kJ/mol (1.4%) on average, and by at most 4. The forces leave out the grid's response. Adding it, on a finer grid, moved 34 structures' free energies by 0.3 kJ/mol on average (0.4% of a typical barrier), and by at most 3.", "separate_reactants": {"about": "The zero of every level is the cluster alone at 1 mol/L, and the etchant together with its waters at 1 mol/L, each in the continuum. That leaves out the coming together of HF₂⁻ and NH₄⁺ from a dilute bath, whose free energy is +11 kJ/mol by ωB97M-V at 1 mol/L, from three waters round each.", "cluster": {"centre": "Ge2", "centre's_charge": 0.05, "centre's_neighbours": [{"atoms": "Ge2–Si3", "group": "SiH₃, which leaves", "length_ang": 2.391, "bond_order": 1.0, "charge": 0.44}, {"atoms": "Ge2–Si1", "group": "SiH₃", "length_ang": 2.391, "bond_order": 1.0, "charge": 0.44, "angle_from_the_leaving_atom": 111}, {"atoms": "Ge2–H7", "group": "H", "length_ang": 1.545, "bond_order": 0.97, "charge": -0.07, "angle_from_the_leaving_atom": 109}, {"atoms": "Ge2–H8", "group": "H", "length_ang": 1.545, "bond_order": 0.97, "charge": -0.07, "angle_from_the_leaving_atom": 109}], "highest_filled_eV": -9.633, "lowest_empty_eV": 1.108}, "etchant_with_its_waters": {"molecules": "HF₂⁻ + NH₄⁺ + 3 H₂O", "highest_filled_eV": -11.541}}, "mechanism": "direct: no adduct of the new group was found to lie on the path", "lowest_path_found": [{"point": "the reactants' complex", "molecules": "GeSi₂H₈ + HF₂⁻ + NH₄⁺ + 3 H₂O", "free_energy_at_25_C_kJ_per_mol": {"ωB97M-V": 25.9, "PBE0-D3(BJ)": 25.0, "r²SCAN-D4": 25.9, "LC-ωPBE-D3(BJ)": 23.1, "ωB97M-V in C-PCM": 37.1}, "energy_without_thermal_terms_by_ωB97M-V_kJ_per_mol": -24.8, "centre": "Ge2", "centre's_charge": 0.04, "centre's_neighbours": [{"atoms": "Ge2–Si3", "group": "SiH₃, which leaves", "length_ang": 2.391, "bond_order": 1.0, "charge": 0.43}, {"atoms": "Ge2–Si1", "group": "SiH₃", "length_ang": 2.391, "bond_order": 1.0, "charge": 0.43, "angle_from_the_leaving_atom": 111}, {"atoms": "Ge2–H13", "group": "H", "length_ang": 1.546, "bond_order": 0.97, "charge": -0.07, "angle_from_the_leaving_atom": 109}, {"atoms": "Ge2–H14", "group": "H", "length_ang": 1.539, "bond_order": 0.97, "charge": -0.07, "angle_from_the_leaving_atom": 110}]}, {"point": "saddle 1", "what": "Between the two ends of its descents, Ge2–F5 forms, Ge2–Si3 breaks and H20 moves from F4 to Si3.", "unstable_mode_per_cm": "147i", "that_mode_mostly_changes": ["Si3–H20", "F4–H20", "Ge2–Si3"], "free_energy_at_25_C_kJ_per_mol": {"ωB97M-V": 165.0, "PBE0-D3(BJ)": 165.9, "r²SCAN-D4": 163.1, "LC-ωPBE-D3(BJ)": 175.3, "ωB97M-V in C-PCM": 171.2}, "energy_without_thermal_terms_by_ωB97M-V_kJ_per_mol": 117.0, "centre": "Ge2", "centre's_charge": 0.61, "centre's_neighbours": [{"atoms": "Ge2–Si3", "group": "SiH₃, which leaves", "length_ang": 3.21, "bond_order": 0.19, "charge": -0.03}, {"atoms": "Ge2–Si1", "group": "SiH₃", "length_ang": 2.388, "bond_order": 0.98, "charge": 0.42, "angle_from_the_leaving_atom": 85}, {"atoms": "Ge2–F5", "group": "F", "length_ang": 1.885, "bond_order": 0.48, "charge": -0.6, "hydrogen_bonds_accepted": 1, "angle_from_the_leaving_atom": 163}, {"atoms": "Ge2–H13", "group": "H", "length_ang": 1.535, "bond_order": 0.93, "charge": -0.08, "angle_from_the_leaving_atom": 66}, {"atoms": "Ge2–H14", "group": "H", "length_ang": 1.531, "bond_order": 0.94, "charge": -0.08, "angle_from_the_leaving_atom": 92}], "other_changing_bonds": [{"atoms": "Si3–H20", "length_ang": 1.944, "bond_order": 0.41}, {"atoms": "F4–H20", "length_ang": 1.086, "bond_order": 0.45}]}, {"point": "the products' complex", "molecules": "GeSiH₅F₂⁻ + SiH₄ + NH₄⁺ + 3 H₂O", "free_energy_at_25_C_kJ_per_mol": {"ωB97M-V": 22.8, "PBE0-D3(BJ)": 47.3, "r²SCAN-D4": 33.7, "LC-ωPBE-D3(BJ)": 33.7, "ωB97M-V in C-PCM": 28.8}, "energy_without_thermal_terms_by_ωB97M-V_kJ_per_mol": -29.1, "centre": "Ge2", "centre's_charge": 0.71, "centre's_neighbours": [{"atoms": "Ge2–Si3", "group": "SiH₄, which leaves", "length_ang": 4.255, "bond_order": 0, "charge": 0.58}, {"atoms": "Ge2–Si1", "group": "SiH₃", "length_ang": 2.386, "bond_order": 0.97, "charge": 0.4}, {"atoms": "Ge2–F4", "group": "F", "length_ang": 1.991, "bond_order": 0.36, "charge": -0.64, "hydrogen_bonds_accepted": 1}, {"atoms": "Ge2–F5", "group": "F", "length_ang": 2.037, "bond_order": 0.34, "charge": -0.67, "hydrogen_bonds_accepted": 1}, {"atoms": "Ge2–H13", "group": "H", "length_ang": 1.535, "bond_order": 0.94, "charge": -0.1}, {"atoms": "Ge2–H14", "group": "H", "length_ang": 1.535, "bond_order": 0.93, "charge": -0.11}]}], "barrier": {"at_25_C_kJ_per_mol": {"ωB97M-V": 165.0, "PBE0-D3(BJ)": 165.9, "r²SCAN-D4": 163.1, "LC-ωPBE-D3(BJ)": 175.3, "ωB97M-V in C-PCM": 171.2}, "range_over_the_methods_kJ_per_mol": 12.2, "that_range_as_percent_of_ωB97M-V's_barrier": 7, "by_ωB97M-V_it_runs": "from the separate reactants to saddle 1", "its_parts_by_ωB97M-V_kJ_per_mol": {"energy_in_a_vacuum": 124.5, "the_continuum": -7.5, "zero_point_energy": -2.5, "thermal_enthalpy": 1.9, "minus_T_times_entropy": 48.6}, "the_same_rise_by_the_structures'_B3LYP-D4_kJ_per_mol": 175.1}, "rates": [{"celsius": 25, "barrier_by_ωB97M-V_kJ_per_mol": 165.0, "log10_of_the_rate_per_second_with_1_mol_per_L_of_etchant_with_its_parts_together": {"ωB97M-V": -16.1, "PBE0-D3(BJ)": -16.3, "r²SCAN-D4": -15.8, "LC-ωPBE-D3(BJ)": -17.9, "ωB97M-V in C-PCM": -17.2}}, {"celsius": 80, "barrier_by_ωB97M-V_kJ_per_mol": 174.2, "log10_of_the_rate_per_second_with_1_mol_per_L_of_etchant_with_its_parts_together": {"ωB97M-V": -12.9, "PBE0-D3(BJ)": -13.0, "r²SCAN-D4": -12.6, "LC-ωPBE-D3(BJ)": -14.4, "ωB97M-V in C-PCM": -13.8}}], "net_reaction": {"about": "That bond's reaction with the neutral reagent, between separate molecules in the continuum with no explicit water, each at 1 mol/L but for water, which is pure. Against eight measured equilibria, ωB97M-V's net reactions are 28 kJ/mol (109%) too favourable for the four in which HF replaces a borate's OH, and 6 (47%) off on average for the rest. Against the NBS tables (Wagman et al., J. Phys. Chem. Ref. Data 11, Suppl. 2, 1982), ωB97M-V in SMD hydrates a lone HF 14 kJ/mol (43%) too weakly, and a water 4 kJ/mol (16%) too strongly, which by itself makes the side with HF too high.", "smiles": "F + [SiH3][GeH2][SiH3] >> [F][GeH2][SiH3] + [SiH4]", "free_energy_at_25_C_kJ_per_mol": {"ωB97M-V": -35.2, "PBE0-D3(BJ)": -17.0, "r²SCAN-D4": -30.0, "LC-ωPBE-D3(BJ)": -25.3, "CCSD(T)": -23.0, "ωB97M-V in C-PCM": -32.1}, "energy_without_thermal_terms_by_ωB97M-V_kJ_per_mol": -26.7}, "other_saddles_or_held_points": {"about": "These are the structures' own B3LYP-D4 energies, with no thermal terms, above the reactants' complex. None is on the paths above.", "list": [{"between": ["the reactants' complex", "an intermediate with the bond broken and a new group on the centre"], "is_a_saddle": false, "energy_kJ_per_mol": 159.1, "changing_bonds_ang": ["Ge–Si 3.91"]}]}, "starts_in_the_search": 9942, "series": ["Ge–SiH₃, with H or SiH₃ on the centre, in which what changes is the number of SiH₃ groups on the centre", "Ge(SiH₃)–SiH₃, with H or OH on the centre, in which what changes is the number of OH groups on the centre", "Ge(SiH₃)–SiH₃, with H or F on the centre, in which what changes is the number of F groups on the centre", "MH₂ with two M′H₃ groups, one of which leaves, in which what changes is the elements M and M′", "GeH₂(SiH₃)–SiH₃ with each etchant"], "structures_ang": {"the separate cluster": ["Si -1.481 -1.152 -0.720", "Ge -0.502 0.791 0.270", "Si 1.864 0.550 0.514", "H -1.223 -2.344 0.131", "H -2.951 -0.991 -0.875", "H -0.888 -1.396 -2.061", "H -0.806 2.025 -0.609", "H -1.141 1.042 1.655", "H 2.465 1.764 1.126", "H 2.170 -0.618 1.382", "H 2.494 0.328 -0.813"], "the reactants' complex": ["Si -3.050 1.551 0.152", "Ge -0.883 1.231 1.111", "Si -0.909 -0.517 2.742", "F 2.975 1.648 -1.067", "F 2.020 0.094 -2.480", "N 1.640 -1.701 -0.423", "O -1.135 -1.975 -0.985", "O 2.856 0.264 1.304", "O -0.625 -0.020 -2.852", "H -3.541 0.275 -0.430", "H -4.016 1.996 1.191", "H -3.011 2.574 -0.926", "H -0.425 2.544 1.788", "H 0.125 0.911 -0.006", "H 0.454 -0.776 3.278", "H -1.796 -0.138 3.873", "H -1.427 -1.775 2.144", "H 2.131 -2.599 -0.418", "H 0.609 -1.858 -0.410", "H 2.533 0.951 -1.737", "H 1.865 -1.167 -1.289", "H 1.951 -1.121 0.382", "H -1.072 -1.234 -1.638", "H -1.828 -1.709 -0.362", "H 2.296 0.740 1.936", "H 2.921 0.860 0.527", "H 0.349 0.097 -2.731", "H -1.007 0.853 -2.676"], "saddle 1": ["Si 0.111 0.283 -2.353", "Ge 0.348 1.580 -0.362", "Si 3.498 1.410 -0.955", "F 2.442 -1.132 0.239", "F -1.418 2.202 -0.136", "N -0.036 -2.130 1.080", "O -2.977 0.363 1.016", "O -1.334 -0.543 3.050", "O -2.383 -1.874 -0.489", "H 0.885 0.915 -3.448", "H 0.588 -1.101 -2.131", "H -1.326 0.248 -2.732", "H 1.030 2.953 -0.455", "H 0.515 0.890 0.994", "H 4.831 0.797 -1.316", "H 3.169 2.175 -2.208", "H 3.909 2.509 -0.009", "H -0.778 -2.101 0.349", "H 0.853 -1.730 0.723", "H 2.626 -0.156 -0.202", "H -0.381 -1.569 1.891", "H 0.121 -3.100 1.372", "H -2.500 1.114 0.592", "H -3.882 0.674 1.173", "H -0.813 0.206 3.378", "H -1.964 -0.150 2.401", "H -2.445 -1.675 -1.435", "H -2.692 -1.057 -0.029"], "the products' complex": ["Si -1.549 0.515 -0.491", "Ge 0.303 1.461 0.679", "Si 0.820 2.394 -3.440", "F 1.629 1.063 -0.753", "F -1.010 1.885 2.177", "N 0.286 -2.028 2.583", "O 0.141 -2.849 -0.084", "O 1.775 -1.376 -1.684", "O -1.712 -0.272 3.468", "H -2.208 -0.507 0.362", "H -2.539 1.590 -0.768", "H -1.167 -0.117 -1.778", "H 0.621 2.959 0.566", "H 1.141 0.648 1.676", "H 2.115 2.971 -3.011", "H 0.432 3.026 -4.731", "H -0.237 2.690 -2.446", "H 0.297 -2.872 3.164", "H 0.186 -2.298 1.572", "H 0.943 0.934 -3.655", "H -0.501 -1.401 2.887", "H 1.173 -1.529 2.708", "H -0.743 -2.859 -0.480", "H 0.702 -2.311 -0.702", "H 1.726 -0.438 -1.361", "H 1.463 -1.337 -2.601", "H -2.595 -0.518 3.152", "H -1.493 0.573 2.990"]}, "run_times": ["search by a learned potential (OrbMol-v2) plus a model of solvation (28 atoms): 547 s on 32 vCPUs (Intel Xeon).", "convergence of saddles, with the descents to their ends, by B3LYP-D4 in C-PCM water, in PySCF, 3 runs (28 atoms): 813 to 1,765 s each on 8 vCPUs (Intel Xeon).", "relaxation of the lowest candidates by B3LYP-D4 in C-PCM water, in PySCF, 2 runs (28 atoms): 386 to 568 s each on 8 vCPUs (Intel Xeon).", "vibrations by B3LYP-D4 in C-PCM water, in PySCF, 4 runs (17 to 28 atoms): 161 to 1,071 s each on 16 vCPUs (AMD EPYC).", "search by a learned potential (OrbMol-v2) plus a model of solvation, 2 runs (11 to 17 atoms): 19 to 483 s each on 16 vCPUs (AMD EPYC).", "relaxation of the lowest candidates by B3LYP-D4 in C-PCM water, in PySCF, 5 runs (2 to 17 atoms): 12 to 150 s each on 4 vCPUs (AMD EPYC).", "vibrations by B3LYP-D4 in C-PCM water, in PySCF, 4 runs (2 to 11 atoms): 7 to 152 s each on 4 vCPUs (AMD EPYC, Intel Xeon).", "search by a learned potential (OrbMol-v2) plus a model of solvation, 3 runs (2 to 8 atoms): 11 to 25 s each on 4 vCPUs (AMD EPYC).", "def2-TZVPD single points in PySCF, in four functionals in SMD water, and in ωB97M-V also in C-PCM and a vacuum, 8 runs (2 to 28 atoms): 11 to 924 s each on 4 vCPUs (AMD EPYC, Intel Xeon)."]}